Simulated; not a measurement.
{"formula": "Cu2Mg3(PO4)3", "space_group": "C2/c", "property": "relaxed structure and formation energy", "method": {"name": "r²SCAN", "program": "dft", "known_error": "On oxides and halides in our tests, it missed measured formation enthalpies by 0.07 eV per atom and volumes by 1% on average. Its competing phases and elements may have used any of our builds. Put on one zero, their energies agreed within 0.13 meV per atom in nine of ten, but about one magnetic run in fifty ended in another state."}, "notes": ["A learned potential took the relaxation's first steps, and DFT finished it. No distortion of lower symmetry was looked for, except any that an order of spins or orbitals brings, so the crystal may be unstable against one.", "The hull is built from a list of measured and predicted phases of these elements, in the same method. Most of those were relaxed by a learned potential and then loosely by DFT, which in a few left the potential's cell as it was.", "In our tests the cohesive energies of 22 transition metals missed by 0.4 eV per atom on average, and a compound carries its elements' errors in proportion.", "A label such as Cu1 counts that element's sites, in the structure's order.", "The formation energy is relative to fcc Cu, hcp Mg, black P (measured enthalpies usually start from red P or else from white P, which lies higher) and O₂ molecules.", "r²SCAN binds monovalent Cu in oxides too weakly against divalent Cu and the metal, by about 0.1 eV for each Cu atom in our test against measurement. So it makes Cu₂O unstable against CuO and Cu, though the real one is stable.", "r²SCAN can choose the wrong magnetic order, or give one to a crystal that really has none."], "caution": "Some of these results are doubtful; see the notes after them.", "structure": {"cell": {"a": 11.683, "b": 12.617, "c": 6.456, "beta": 114.07}, "sites": [["Cu", "4a", 0, 0, 0], ["Cu", "4e", 0, 0.4977, 0.25], ["Mg", "4e", 0, 0.7412, 0.25], ["Mg", "8f", 0.2129, 0.1578, 0.6204], ["P", "4e", 0, 0.2934, 0.25], ["P", "8f", 0.2327, 0.1151, 0.1236], ["O", "8f", 0.0374, 0.2271, 0.4652], ["O", "8f", 0.1027, 0.3753, 0.2601], ["O", "8f", 0.1248, 0.3934, 0.8235], ["O", "8f", 0.163, 0.1672, 0.8906], ["O", "8f", 0.1758, 0.0028, 0.1137], ["O", "8f", 0.2201, 0.1816, 0.3105]], "relaxed_in": "r²SCAN", "before_relaxation": {"source": "a guess, made by putting other elements into another crystal's structure, and relaxing or resizing it with learned potentials", "space_group": "C2/c", "cell": {"a": 11.678, "b": 12.648, "c": 6.463, "beta": 113.87}, "sites": [["Cu", "4a", 0, 0, 0], ["Cu", "4e", 0, 0.4976, 0.25], ["Mg", "4e", 0, 0.7405, 0.25], ["Mg", "8f", 0.2132, 0.1582, 0.62], ["P", "4e", 0, 0.2924, 0.25], ["P", "8f", 0.2325, 0.1153, 0.1221], ["O", "8f", 0.0375, 0.2257, 0.4649], ["O", "8f", 0.103, 0.3731, 0.2595], ["O", "8f", 0.1258, 0.3925, 0.8278], ["O", "8f", 0.1617, 0.167, 0.8896], ["O", "8f", 0.1756, 0.0029, 0.1121], ["O", "8f", 0.2202, 0.181, 0.3099]]}}, "values": {"formation_energy_eV_per_atom": -2.411, "energy_above_hull_meV_per_atom": 0, "cohesive_energy_eV_per_atom": 5.27, "band_gap_eV": 0.35, "gap_is_direct": true, "least_direct_gap_eV": 0.35, "density_g_per_cm3": 3.71, "volume_Å3_per_atom": 10.86, "magnetic_order": "antiferromagnetic", "kind_of_order_is_decided_in_this_method": false, "net_moment_μB_per_formula_unit": 0.0, "dimensions_of_bonding": 3, "is_polar": false, "nearest_neighbours_Å": {"P–O": 1.53, "Cu–O": 1.88, "Mg–O": 2.01}, "neighbours": {"Cu1": "2 O at 1.88 Å (180° apart)", "Cu2": "4 O (2 at 1.92 and 2 at 1.94 Å) [CuO₄ square, angles 75 to 99°]", "Mg1": "6 O (4 at 2.09 and 2 at 2.16 Å)", "Mg2": "6 O at 2.01 to 2.15 Å [MgO₆ octahedron, angles 80 to 108°]", "P1 and P2": "4 O at 1.53 to 1.56 Å", "O1, O4 and O6": "1 P at 1.53 to 1.54 Å and 2 Mg at 2.06 to 2.15 Å", "O2, O3 and O5": "1 P at 1.56 Å, 1 Cu at 1.88 to 1.94 Å and 1 Mg at 2.01 to 2.16 Å"}, "shortest_distances_of_other_pairs_Å": {"Cu–Mg": 3.03, "Mg–Mg": 3.11, "Cu–Cu": 3.23}, "lowest_mixture_of_other_formulas": [{"formula": "Mg2P2O7", "space_group": "P2_1/c", "share_of_atoms": 0.825, "formation_energy_eV_per_atom": -2.772, "structure_is_from": "the Materials Project"}, {"formula": "CuO", "space_group": "C2/c", "share_of_atoms": 0.15, "formation_energy_eV_per_atom": -0.771, "structure_is_from": "the Materials Project"}, {"formula": "Cu", "share_of_atoms": 0.025}], "energy_above_that_mixture_meV_per_atom": -8}, "notes_on_the_results": {"notes": ["The lowest orders that were compared lie within 1 meV per magnetic atom of each other, so in this method the crystal would order only below about 10 K, if at all, unless other pairs of spins couple more strongly.", "Through its 2 O, Cu1 shares corners with 2 Mg and 2 P. Through its 4 O, Cu2 shares edges with 1 Mg and 1 P, and corners with 2 Mg and 2 P. Through its 6 O, Mg1 shares edges with 1 Cu and 2 Mg, and corners with 6 P. Through its 6 O, Mg2 shares edges with 2 Mg, and corners with 2 Cu and 6 P. Through its 4 O, P1 shares an edge with 1 Cu, and corners with 6 Mg. Through its 4 O, P2 shares corners with 2 Cu and 6 Mg.", "Learned potentials relaxed some other structures of this formula and put them higher, and DFT didn't calculate them, so one may still be lower.", "The relaxed crystal is itself among the listed phases, one built by analogy with a form of Cu₂Mg₃As₃O₁₂.", "The magnetic order is undecided, since the lowest states are too close to rank with confidence.", "The band gap is direct, at the zone-boundary point k = (0.5, 0.5, 0). The valence bands are as high at the zone-boundary point k = (0, 1, 0), to within 0.01 eV. Here k is in the reciprocal axes of the conventional cell.", "Without a U, the gap in r²SCAN of a compound with moments on an open d shell can be several times too narrow."]}, "run_times": {"relaxation_and_ground_state": ["The learned potential PET-MAD, first guess at the structure, which DFT may not use (40 atoms): 18 s on 4 vCPUs (AMD EPYC).", "r²SCAN single point, 17 runs: from 10 s (40 atoms, 45 k-points, light settings) to 72 s (80 atoms, 40 k-points, spin-polarised, light settings) on 16 vCPUs, summing to 9.6 min.", "r²SCAN relaxation (40 atoms, 90 k-points, spin-polarised, 6 steps): 65 s on 16 vCPUs (AMD EPYC).", "r²SCAN single point with band energies, 2 runs (40 atoms, 90 k-points, spin-polarised): 72 s (bands at 16 k-points) and 2.7 min (bands at 106 k-points) on 16 vCPUs (AMD EPYC).", "Together these used 3.9 vCPU-hours."]}}